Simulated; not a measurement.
{"formula": "SrAu4Zn2Al", "space_group": "R-3m", "property": "Bader charges", "method": {"name": "r²SCAN, with Bader's analysis of the density", "program": "our DFT code", "known_error": "In our tests on over 100 crystals, our DFT code's and VASP's mean charges of an element differed by 0.01 e in the median, and by about 0.3 e at most, in perchlorates, where our DFT code's match a calculation with all the electrons."}, "notes": ["Sites are numbered by element in the order of the structure's list, and are given only where an element's atoms differ by 0.05 e or more.", "A Bader charge is not an oxidation state: in a salt it's usually smaller, and in an alloy it also counts how the atoms share the space.", "Our own script averages the atoms' charges, and gives any maximum of the density on a bond between two like atoms of a non-metal or metalloid to those atoms.", "Electrons between the atoms, as in an electride, count as an atom's unless the density has a maximum there.", "The values leave out spin–orbit coupling."], "structure": {"cell": {"a": 4.421, "c": 27.826}, "sites": [["Sr", "3a", 0, 0, 0], ["Au", "6c", 0, 0, 0.1373], ["Au", "6c", 0, 0, 0.4061], ["Zn", "6c", 0, 0, 0.243], ["Al", "3b", 0, 0, 0.5]], "relaxed_in": "r²SCAN", "starting_structure": "a calculated one from the Alexandria database"}, "values": {"mean_charges_e": {"Sr": 1.45, "Au": -1.07, "Zn": 0.45, "Al": 1.95}, "charges_of_unlike_sites_e": {"Au1": -0.99, "Au2": -1.15}, "mean_basin_volumes_Å3": {"Sr": 19.4, "Au": 25.5, "Zn": 14.6, "Al": 6.3}}, "ground_state": {"method": "r²SCAN", "program": "our DFT code", "energy_above_hull_meV_per_atom": 92, "magnetic_order": "none"}, "run_times": {"this_property": ["Our DFT code, r²SCAN single point with Bader charges (8 atoms, 722 k-points): 33 s on 4 vCPUs (Intel Xeon)."]}}